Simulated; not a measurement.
{"formula": "YCoZn", "space_group": "C2/m", "property": "magnetic moments under pressure", "method": {"name": "r²SCAN, from cells of slightly less and more volume with the shape and atoms relaxed, at 0 K", "program": "dft", "known_error": "In our tests of r²SCAN on three strongly magnetic metals, the net moment's fall with pressure was within 12% of the measured one in two of them, but three times too small in YFe₂, and in 29 crystals whose d ln m/d ln V was 1 or more, another meta-GGA found no magnetic order in half, and typically differed by a factor of two in the rest."}, "notes": ["The remaining notes are on the crystal's structure and ground state.", "r²SCAN puts the magnetic metals Cr, Fe and Co too low in energy beside many of their compounds, so one that has been made can seem unstable, most of all where that element is among its competing phases.", "r²SCAN can give a metal moments that are too large, or that the real one lacks, and can choose the wrong order."], "caution": "The crystal's structure or ground state is in some doubt; see the notes after the results.", "structure": {"cell": {"a": 9.936, "b": 4.311, "c": 6.924, "beta": 133.22}, "sites": [["Y", "4i", 0.054, 0, 0.3046], ["Co", "4i", 0.3522, 0, 0.2929], ["Zn", "4i", 0.3265, 0, 0.8961]], "relaxed_in": "r²SCAN", "starting_structure": "a calculated one from the Alexandria database"}, "values": {"log_moment_slope_with_log_volume": 1.29, "hydrostatic_bulk_modulus_GPa": 84.2}, "ground_state": {"method": "r²SCAN", "program": "dft", "energy_above_hull_meV_per_atom": 86, "magnetic_order": "ferromagnetic", "kind_of_order_is_decided_in_this_method": false}, "notes_on_the_results": {"notes": ["With 2% less and more volume (steps of 0.02 in ln V), and the shape and atoms relaxed, in the same magnetic order, the pressure changes by +1.76 and −1.61 GPa, which is a bulk modulus of 84.2 GPa. Each 1% of volume changes a by 0.48%, b by 0.22% and c by 0.37%, and the angles too.", "The integral of the spin density's size, which is 0.73 μB per atom, changes by −2.59% when squeezed and by +2.56% when stretched, so d ln m/d ln V is 1.29. The net moment changes by −0.004 and +0.003 μB per formula unit.", "The remaining notes are on the crystal's structure and ground state.", "The magnetic order is undecided, since the lowest states are too close to rank with confidence."]}, "run_times": {"this_property": ["r²SCAN relaxation in a fixed cell, 9 runs (6 atoms, 864 k-points, spin-polarised): from 21 s (1 step) to 45 s (4 steps) on 16 vCPUs (AMD EPYC), summing to 5.2 min."]}}